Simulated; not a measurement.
{"defect": "H in place of O", "place": "1.8 Å from the electrode's outer plane at interface 1", "stack": "monoclinic HfO₂(010) between Mo(110) electrodes", "series": ["H in place of O, in a stack of monoclinic HfO₂(010) between Mo(110) electrodes, by its depth", "Impurities in place of O at interface 1, in a stack of monoclinic HfO₂(010) between Mo(110) electrodes, by the element", "H in place of O at the interface, for monoclinic HfO₂ between electrodes, by the electrode"], "model": "The clean cell has 243 atoms and an area of 107 Å², with sides of 10.6 and 10.2 Å. It repeats the electrode and the oxide with no vacuum, so it's a shorted capacitor with two interfaces, whose outer planes of metal are 21.0 Å apart. The electrode is 5 atomic planes of bcc Mo(110). It's strained by +2.5% and −1.0% in the plane, to fit the oxide, which has r²SCAN's lattice. The oxide has its exact formula, with no further oxygen for the electrode. From interface 1 to 2, its planes of 8 cations have 8, 16, 16, 16, 16, 16, 16 and 8 O atoms before, between and after them. The learned potential PET-MAD annealed its faces from 2200 K, with springs that kept the electrode whole and the layers from mixing. r²SCAN took the lowest of 3 such stacks, tried 14 local disturbances on it (none of the last round lowered it by over 0.06 eV), and relaxed its atoms and period. It is one model, and a real interface has many structures.", "method": "Plane-wave PAW DFT, with waves that fade out about a cutoff of 510 eV and end at 561, a shifted 2×2×1 k-mesh and 0.2 eV of Gaussian smearing, extrapolated to none. The meta-GGA r²SCAN relaxed all the atoms. The screened hybrid HSE06, the meta-GGA LAK and the GGA PBEsol are single points on its structures. Each functional's last run had a search for lower electronic states, and a free spin unless a note says otherwise. A hybrid gives the oxide the widest gap of these, and is the least suited to the metal. The learned potential PET-MAD relaxed 15 starts at this site. r²SCAN relaxed 3 of the resulting forms. Before r²SCAN's lowest form was chosen, another learned potential relaxed 64 distortions of the best so far, and r²SCAN relaxed 3 of the new forms that it gave. The lattice is the clean stack's. Every formation energy includes r²SCAN's step to a 4×4×1 mesh, which is −0.05 eV. The oxide's band edges are its bulk's in the same functional, lined up by the potential at its inner atoms. The cell is neutral, so any charge on the defect comes from the electrodes, whose Fermi level sets it. Every value is for this cell's 9.4 × 10¹³ defects per cm², with no correction to a lone defect. Inside the oxide that density favours smaller charges, lowers a positive defect's levels and raises a negative one's. No value has vibrations or temperature.", "known_errors": "Against 10 measured barriers for electrons, in stacks with stoichiometric interfaces, HSE06 was 1.34 eV off on average (42% of their size), mostly too low. That failed our check, as it did no better between like cases than predicting no change. Against 8 measured barriers for electrons, in stacks with oxidised interfaces, HSE06 was 0.80 eV off on average (25% of their size), mostly too low. That failed our check, as it did no better between like cases than predicting no change. A defect's shift of the barrier had the measured sign in 9 of 9 cases in HSE06, as a median over sites, though 7 of those medians were under 0.1 eV. No formation energy or size of a shift was checked. Where this model's barriers differ from a real gate's, a defect inside the oxide can take another charge there, and its energy differs by about its charge times that. In r²SCAN, doubling the cell's area (at one k-point) lowered the formation energies of charged defects inside the oxide by 0.07 to 0.21 eV in HfO₂ (four cases, averaging 3.5% of their mean size) and by 0.4 to 0.5 eV in SiO₂ (three, 23%). It moved two in amorphous Al₂O₃ by −0.1 and +0.7 eV, the second of which had rebuilt the small cell's glass, and two at an interface by up to 0.06 eV. A harder search, from other random starts, agreed within 0.02 eV in 22 of 23 sampled cases, and lowered one O vacancy in a glass by 1.4 eV (23%). Both used only PET-MAD. Further starts from another learned potential lowered 5 of 50 cases by over 0.1 eV, by a median of 0.4 eV (19%) and up to 4.8, and the method says whether this case had those. No search annealed, so a lower form can still be missed, above all in a glass.", "conventions": "A formation energy exchanges atoms with H₂ molecules and O₂ molecules. Edges and peaks count from the Fermi level, and the near atoms' places from the defect, with z rising through the oxide from interface 1 to 2. The barrier runs from the Fermi level to the oxide's conduction edge. The bands' shift fades towards a far electrode because the two are shorted. The barrier's shift follows that of the bands back to the nearer interface, and a positive one raises the electrode's effective work function. A peak is one in the density of Kohn–Sham states on the oxide's atoms near the defect, between −5 and +2.8 eV, and isn't a charge transition level. An orbital of both spins that lay wholly on those atoms would count as two states.", "the_site_in_the_clean_stack_in_r²SCAN": [{"atom": "O79", "bonds_angstrom": ["Hf 2.11", "Mo 2.15", "Hf 2.15", "Mo 2.18"], "bader_charge": -1.32}], "electron_barrier_of_the_clean_interface_eV": {"HSE06": 1.49, "LAK": 1.26, "r²SCAN": 1.12, "PBEsol": 0.87}, "agreement_of_the_functionals": {"formation_energy": "the same sign in all, with a spread of 0.27 eV, or 7% of its mean size", "shift_of_the_barrier": "within 0.02 eV of zero in all, with a spread of 0.01 eV"}, "relaxed_structure": {"r²SCAN": {"bonds_angstrom": {"H244": {"Mo65": 1.79, "Hf90": 2.01, "Hf84": 2.08}}, "largest_move_of_a_host_atom_angstrom": {"within 5 Å": 0.24, "beyond": 0.15}, "near_atoms_angstrom": {"H244": [0.0, 0.0, 0.0], "Mo65": [-0.24, 0.15, -1.76], "Hf90": [-1.52, 0.78, 1.05], "Hf84": [1.03, -1.64, 0.75], "O100": [-0.18, -0.69, 2.27], "O94": [0.22, 1.73, 1.75], "O80": [-0.65, -2.68, 0.25], "Mo62": [2.36, 0.86, -1.74], "Mo64": [-0.44, -2.54, -1.79], "O97": [2.45, -0.64, 2.03], "O83": [2.45, 2.13, 0.09], "Mo61": [2.19, -1.86, -1.87], "Mo69": [-2.84, -0.61, -1.84], "Mo66": [-0.18, 2.88, -1.93], "Hf86": [0.78, 3.32, 0.7], "O96": [-2.82, -0.62, 2.06], "Hf110": [1.24, 0.7, 3.27]}}}, "other_minima_without_the_electronic_search": {"r²SCAN": [{"eV_higher": 0.09, "bonded_to": "two Mo and one Hf"}, {"eV_higher": 0.23, "bonded_to": "two Hf and two Mo"}, {"eV_higher": 0.55, "bonded_to": "two Mo and one Hf"}, {"eV_higher": 0.86, "bonded_to": "two Hf and one Mo"}]}, "electrons": {"HSE06": {"oxide_edges_nearest_the_defect_in_the_clean_stack_eV": {"valence": -4.2, "conduction": 1.49}, "those_edges_as_the_layer_of_defects_shifts_them_eV": {"valence": -4.17, "conduction": 1.52}, "peaks_that_it_adds_in_that_gap": "none found", "bader_electrons_gained_by_the_electrode": 0.51, "bader_charges": {"H244": -0.62, "Mo65": 0.05, "Hf90": 2.45, "Hf84": 2.31}, "their_changes_from_the_clean_stack": {"Mo65": 0.42, "Hf90": 0.1, "Hf84": -0.14}, "spin_on_the_near_atoms_muB": 0.0, "shift_of_the_oxide's_bands_eV_by_distance_from_that_interface": {"5 Å": 0.03, "8 Å": 0.01, "11 Å": 0.01, "14 Å": 0.01, "17 Å": 0.0}}, "LAK": {"oxide_edges_nearest_the_defect_in_the_clean_stack_eV": {"valence": -3.54, "conduction": 1.26}, "those_edges_as_the_layer_of_defects_shifts_them_eV": {"valence": -3.51, "conduction": 1.29}, "peaks_that_it_adds_in_that_gap": "none found", "bader_electrons_gained_by_the_electrode": 0.51, "bader_charges": {"H244": -0.66, "Mo65": 0.08, "Hf90": 2.46, "Hf84": 2.33}, "their_changes_from_the_clean_stack": {"Mo65": 0.47, "Hf90": 0.1, "Hf84": -0.13}, "spin_on_the_near_atoms_muB": 0.0, "shift_of_the_oxide's_bands_eV_by_distance_from_that_interface": {"5 Å": 0.03, "8 Å": 0.01, "11 Å": 0.01, "14 Å": 0.0, "17 Å": 0.0}}, "r²SCAN": {"oxide_edges_nearest_the_defect_in_the_clean_stack_eV": {"valence": -3.47, "conduction": 1.12}, "those_edges_as_the_layer_of_defects_shifts_them_eV": {"valence": -3.44, "conduction": 1.14}, "peaks_that_it_adds_in_that_gap": "none found", "bader_electrons_gained_by_the_electrode": 0.5, "bader_charges": {"H244": -0.62, "Mo65": 0.07, "Hf90": 2.4, "Hf84": 2.26}, "their_changes_from_the_clean_stack": {"Mo65": 0.42, "Hf90": 0.1, "Hf84": -0.13}, "spin_on_the_near_atoms_muB": 0.0, "shift_of_the_oxide's_bands_eV_by_distance_from_that_interface": {"5 Å": 0.03, "8 Å": 0.0, "11 Å": 0.0, "14 Å": 0.0, "17 Å": 0.0}}, "PBEsol": {"oxide_edges_nearest_the_defect_in_the_clean_stack_eV": {"valence": -3.1, "conduction": 0.87}, "those_edges_as_the_layer_of_defects_shifts_them_eV": {"valence": -3.08, "conduction": 0.9}, "peaks_that_it_adds_in_that_gap": "none found", "bader_electrons_gained_by_the_electrode": 0.47, "bader_charges": {"H244": -0.57, "Mo65": 0.05, "Hf90": 2.28, "Hf84": 2.14}, "their_changes_from_the_clean_stack": {"Mo65": 0.36, "Hf90": 0.1, "Hf84": -0.14}, "spin_on_the_near_atoms_muB": 0.0, "shift_of_the_oxide's_bands_eV_by_distance_from_that_interface": {"5 Å": 0.02, "8 Å": 0.0, "11 Å": 0.0, "14 Å": 0.0, "17 Å": 0.0}}}, "run_times": ["search of the defect's forms with the learned potential PET-MAD (243 atoms): 183 s on 16 vCPUs (AMD EPYC).", "relaxation with r²SCAN, 7 runs (243 atoms): 127 to 810 s each on 16 vCPUs (AMD EPYC).", "single point with r²SCAN, 4 runs (243 atoms): 264 to 1,334 s each on 32 vCPUs (AMD EPYC).", "relaxations with a learned potential, and not DFT (243 atoms): 7 s on one shared H100.", "single point with HSE06 (243 atoms): 222 s on one H200.", "single point with HSE06 (243 atoms): 300 s on one H100.", "single point with LAK, 2 runs (243 atoms): 887 to 1,768 s each on 32 vCPUs (AMD EPYC, Intel Xeon).", "single point with PBEsol, 2 runs (243 atoms): 430 to 748 s each on 32 vCPUs (AMD EPYC)."]}